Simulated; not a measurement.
{"formula": "BaSrCa2Pt", "space_group": "P4/mmm", "property": "plasma frequency and Fermi velocity", "method": {"name": "r²SCAN", "program": "The DFT code and BoltzTraP2 26.3.1", "known_error": "In our tests on 28 metals, its plasma frequencies missed the measured ones by 13% in the median and were mostly too high, most of all in the magnets Fe and FeSn, at 1.7 and 2.6 times the measured."}, "notes": ["BoltzTraP2 interpolated the bands from 112 irreducible k-points. The sums over the Fermi surface are at 300 K, without spin–orbit coupling. The plasma frequency is Drude's, unscreened. All electrons are taken to have one mean free path λ, which isn't calculated. Correlations that make electrons heavier are left out.", "These are the figures of the magnetic order that is given, and can change much with that order."], "caution": "The crystal's structure or ground state is in some doubt; see the notes after the results.", "structure": {"cell": {"a": 5.799, "c": 6.027}, "sites": [["Ba", "1a", 0, 0, 0], ["Sr", "1c", 0.5, 0.5, 0], ["Ca", "2e", 0, 0.5, 0.5], ["Pt", "1d", 0.5, 0.5, 0.5]], "relaxed_in": "r²SCAN", "starting_structure": "a calculated one from the Alexandria database"}, "values": {"plasma_frequency_eV": 2.74, "rms_fermi_velocity_1e5_m_per_s": 4.19, "resistivity_times_mean_free_path_1e-16_ohm_m2": 30.3, "lowest_plasma_frequency_eV": 2.58, "highest_plasma_frequency_eV": 2.81, "resistivity_times_mean_free_path_along_best_axis_1e-16_ohm_m2": 30.2, "resistivity_times_mean_free_path_along_worst_axis_1e-16_ohm_m2": 30.6, "spin_polarisation_of_current_percent": -13}, "ground_state": {"method": "r²SCAN", "program": "dft", "energy_above_hull_meV_per_atom": 60, "magnetic_order": "ferromagnetic"}, "notes_on_the_results": {"notes": ["The plasma frequency is 2.81 eV in the ab plane and 2.58 along c, with a root mean square of 2.74.", "The resistivity times λ is 30.2 × 10⁻¹⁶ Ω m² in the ab plane and 30.6 along c, with a harmonic mean of 30.3.", "The mean plasma frequency is 1.80 eV for the majority spin and 2.06 eV for the minority spin, which add in squares. In these sums the two spins have 0.20 and 0.46 states per eV and atom, with root-mean-square velocities of 4.96 and 3.80 × 10⁵ m/s. With one relaxation time, the current's spin polarisation is 13%, in favour of the minority spin.", "The remaining notes are on the crystal's structure and ground state.", "DFT often gives a metal weak moments that the real one lacks, so this one's may not be real."]}, "run_times": {"this_property": ["r²SCAN single point with band energies (5 atoms, 432 k-points, bands at 48 k-points, spin-polarised): 44 s on 4 vCPUs (AMD EPYC).", "r²SCAN single point with band energies, 2 runs (5 atoms, 432 k-points, spin-polarised): 20 s (bands at 112 k-points) and 23 s (bands at 320 k-points) on 16 vCPUs (AMD EPYC).", "BoltzTraP2, band interpolation and Boltzmann transport, 2 runs (5 atoms, 8 bands): 4 s (112 irreducible k-points) and 5 s (48 irreducible k-points) on 4 vCPUs (Intel Xeon).", "Together these used 15 vCPU-minutes."]}}